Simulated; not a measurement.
{"formula": "C7H6O4S3", "space_group": "P2_1/c", "property": "relaxed structure and formation energy", "method": {"name": "r²SCAN+rVV10", "program": "dft", "known_error": "On molecular and organic crystals with hydrogen in our tests, none with a Hubbard U, it put 14 formation energies 0.1 eV per atom below their measured enthalpies, and made volumes 5% too small, on average. Its competing phases and elements may have used any of our builds. Put on one zero, their energies agreed within 0.13 meV per atom in nine of ten, but about one magnetic run in fifty ended in another state."}, "notes": ["The hull is built from a list of measured and predicted phases of these elements, in the same method. Most of those were relaxed by a learned potential and then loosely by DFT, which in a few left the potential's cell as it was.", "The formation energy leaves out zero-point energy, which matters with so much hydrogen.", "The cohesive energy is relative to free atoms, and not to free molecules.", "An organic compound can lie far above the hull and still keep, since its bonds change only over high barriers.", "The groups are judged by their atoms' distances, and leave out bonds to metals.", "A label such as C1 counts that element's sites, in the structure's order.", "The formation energy is relative to graphite, H₂ molecules, O₂ molecules and orthorhombic S₈.", "Our list of phases has no other structure of this formula, so none was compared.", "In a crystal of molecules, the gap in r²SCAN+rVV10 was typically 35 to 45% narrower than by G₀W₀ in our tests."], "structure": {"cell": {"a": 13.068, "b": 9.314, "c": 7.849, "beta": 104.07}, "sites": [["C", "4e", 0.0481, 0.2352, 0.3971], ["C", "4e", 0.2096, 0.1204, 0.852], ["C", "4e", 0.2379, 0.2395, 0.3476], ["C", "4e", 0.2719, 0.5054, 0.3172], ["C", "4e", 0.3121, 0.7467, 0.3883], ["C", "4e", 0.3447, 0.1916, 0.338], ["C", "4e", 0.4422, 0.0109, 0.2417], ["H", "4e", 0.2706, 0.7128, 0.7598], ["H", "4e", 0.3033, 0.6799, 0.9912], ["H", "4e", 0.3952, 0.7288, 0.3941], ["H", "4e", 0.4298, 0.5999, 0.6999], ["H", "4e", 0.4647, 0.0753, 0.1409], ["H", "4e", 0.5026, 0.0194, 0.3639], ["O", "4e", 0.2639, 0.6137, 0.4232], ["O", "4e", 0.3187, 0.5087, 0.202], ["O", "4e", 0.3418, 0.0621, 0.2649], ["O", "4e", 0.4239, 0.2382, 0.8917], ["S", "4e", 0.0662, 0.6915, 0.065], ["S", "4e", 0.0857, 0.0873, 0.882], ["S", "4e", 0.144, 0.114, 0.3689]], "relaxed_in": "r²SCAN+rVV10", "before_relaxation": {"source": "a measured one from the Crystallography Open Database", "space_group": "P2_1/c", "cell": {"a": 13.154, "b": 9.399, "c": 8.024, "beta": 103.22}, "sites": [["C", "4e", 0.0483, 0.2407, 0.3985], ["C", "4e", 0.2073, 0.1166, 0.8471], ["C", "4e", 0.2359, 0.2455, 0.345], ["C", "4e", 0.2702, 0.5081, 0.3116], ["C", "4e", 0.3082, 0.7488, 0.38], ["C", "4e", 0.3431, 0.197, 0.3356], ["C", "4e", 0.4402, 0.0182, 0.2393], ["H", "4e", 0.2753, 0.7183, 0.7644], ["H", "4e", 0.2987, 0.6794, 0.9637], ["H", "4e", 0.383, 0.7336, 0.3889], ["H", "4e", 0.4314, 0.5774, 0.6893], ["H", "4e", 0.4682, 0.0818, 0.164], ["H", "4e", 0.4887, 0.0142, 0.3518], ["O", "4e", 0.2603, 0.616, 0.4143], ["O", "4e", 0.318, 0.5103, 0.2009], ["O", "4e", 0.3395, 0.0716, 0.2583], ["O", "4e", 0.421, 0.2362, 0.8937], ["S", "4e", 0.0644, 0.6961, 0.0609], ["S", "4e", 0.084, 0.0833, 0.8802], ["S", "4e", 0.1435, 0.12, 0.3709]]}}, "values": {"formation_energy_eV_per_atom": -0.322, "energy_above_hull_meV_per_atom": 262, "cohesive_energy_eV_per_atom": 4.75, "band_gap_eV": 2.15, "gap_is_direct": true, "least_direct_gap_eV": 2.15, "density_g_per_cm3": 1.79, "volume_Å3_per_atom": 11.58, "magnetic_order": "none", "covalent_groups_of_non_metals_per_formula_unit": {"C7H6O4S3": 1}, "dimensions_of_bonding": 0, "is_polar": false, "nearest_neighbours_Å": {"C–H": 1.08, "C–O": 1.21, "C–C": 1.36, "C–S": 1.64}, "neighbours": {"C1": "3 S (1 at 1.64 and 2 at 1.74 Å)", "C2 and C3": "2 C at 1.36 to 1.49 Å (124 to 126° apart) and 1 S at 1.72 to 1.73 Å", "C4 and C6": "2 O at 1.21 to 1.33 Å (125° apart) and 1 C at 1.48 to 1.49 Å", "C5 and C7": "3 H at 1.08 to 1.09 Å and 1 O at 1.45 Å", "H1, H2, H3, H4, H5 and H6": "1 C at 1.08 to 1.09 Å", "O1 and O3": "2 C at 1.33 to 1.45 Å (115° apart)", "O2 and O4": "1 C at 1.21 Å", "S1": "1 C at 1.64 Å", "S2 and S3": "2 C at 1.72 to 1.74 Å (97° apart)"}, "lowest_mixture_of_other_formulas": [{"formula": "H2O", "space_group": "R-3", "share_of_atoms": 0.45, "formation_energy_eV_per_atom": -1.067, "structure_is_from": "the Materials Project"}, {"formula": "C", "share_of_atoms": 0.325}, {"formula": "S", "share_of_atoms": 0.15}, {"formula": "CO2", "space_group": "Pa-3", "share_of_atoms": 0.075, "formation_energy_eV_per_atom": -1.384, "structure_is_from": "the Materials Project"}], "energy_above_that_mixture_meV_per_atom": 262}, "measured": ["Measured at 120 K: a = 13.154 Å, b = 9.399 Å, c = 8.024 Å and β = 103.22° (Crystal Structure Report Archive 902, 2003; COD 1519553). The relaxed volume is 4.0% smaller. In the measured cell, the relaxed fractional coordinates put every atom but H within 0.11 Å of its measured place, and every H within 0.24 Å. A measured place of H is often rough, above all where it was found with X-rays, which hardly see H and put it too near the atom that it is bonded to."], "notes_on_the_results": {"notes": ["DFT reaches this structure both by itself and after a learned potential has taken the relaxation's first steps. No distortion of lower symmetry was looked for, except any that an order of spins or orbitals brings, so the crystal may be unstable against one.", "The strongest bonds, judged by their lengths, form separate C₇H₆O₄S₃ groups, and the shortest contact between those is H–H at 2.18 Å. Between atoms other than H it is C–O at 3.05 Å.", "No moments survive from a start with parallel spins.", "The band gap is direct, at the zone-boundary point k = (0.5, 0, 0). The valence bands are as high at Γ, to within 0.01 eV. Here k is in the reciprocal axes of the conventional cell."]}, "run_times": {"relaxation_and_ground_state": ["The learned potential PET-MAD, first guess at the structure, which DFT may not use (80 atoms): 46 s on 4 vCPUs (AMD EPYC).", "r²SCAN+rVV10 single point, 2 runs (80 atoms, 12 k-points, spin-polarised): 24 to 28 s each on 16 vCPUs (Intel Xeon).", "r²SCAN+rVV10 relaxation, 4 runs (80 atoms): from 13 s (12 k-points, 2 steps) to 55 s (12 k-points, 16 steps) on 16 vCPUs, summing to 2.1 min.", "r²SCAN+rVV10 single point with band energies, 2 runs (80 atoms, 12 k-points): 21 s (bands at 21 k-points) and 24 s (bands at 56 k-points) on 16 vCPUs (AMD EPYC).", "Together these used 62 vCPU-minutes."]}}